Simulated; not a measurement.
{"series": "Selective deposition: a molecule's loss from a layer of BuPO₃H₂ [butylphosphonic acid] on amorphous WO₃ with 4.1 OH per nm² (a model of tungsten's native oxide), by each co-reactant", "what_changes": "the co-reactant", "about": "These values are gathered from the members' own records, and the series may have further members that aren't given here. A pair of members is compared in the methods that have both. The methods disagree on it if two put it in opposite orders, each by more than any stated margin, and it's otherwise too close to tell if one is within that margin. Signs are counted likewise. A percentage is null where the mean size is within the margin. Agreement between methods doesn't show that they're right.", "quantities": [{"quantity": "the energy of the fastest reaction's top, from the reactants, in eV", "methods_and_checks": ["Each member is the first loss from one small, full layer, of a molecule from its better-held half (or of the nearest pairs, for a disulfide). A molecule's going back as it came is left out of the losses by heat. Which sorts were searched depends on what lies near those molecules, such as a proton of the face's, so a difference between members may be their packings' doing. A lower path, or another reaction altogether, may exist. Plane-wave PAW DFT on slabs in the DFT code. Learned potentials proposed the structures, r²SCAN+rVV10 converged them, and any other method is a single point on those. Energies have no zero-point terms. The fastest of the searched reactions is taken for each member, by transition-state theory at 250 °C and 10 Pa, so its sort can change along the series. No rate can exceed the gas's collisions with a site. A star marks what is bound to the surface, and an amorphous face is one small patch, whose sites may not be typical. A product can fall back until its by-product leaves, or until a further step uses it up, which is assumed to take a second. An H atom that splits off an arriving molecule on a metal is assumed not to return. This method's transition states missed our check against measurements: r²SCAN+rVV10 put 18 of 19, mostly of small molecules on silicon and metals, lower against the gas than experiments do, and was off by 0.38 eV on average (76% of their mean size, or 3.7 decades in a rate at 250 °C), and rev-vdW-DF2 by 0.30 eV (59%). A second check judged r²SCAN+rVV10's mean errors by pass marks that we fixed beforehand. Its measurements are mostly of small molecules, and its desorptions mostly of weakly bound ones, near 200 K. The 55 free-energy barriers to desorption from metals were 22% off, mostly too high, which passes, but is no better than guessing one value for all (rev-vdW-DF2 was 30% off, mostly too low, and misses). Without Au and Ag r²SCAN+rVV10's error is 32%, which would miss. The 31 on bare oxides and graphite were 18% off, which passes (rev-vdW-DF2 was 29% off, and misses). The 20 prefactors of desorption were 1.5 decades off, mostly too high, which only just passes, but is no better than guessing one value for all. The 16 free-energy barriers to a first reaction on metals were 26% off, mostly too low, which misses (rev-vdW-DF2 was 26% off, mostly too low, and misses). The 14 free-energy barriers to a layer's decomposition on metals were 51% off, mostly too high, which misses, and is no better than guessing one value for all (rev-vdW-DF2 was 50% off, and misses). The worst was four times too high, in a perfect layer that left its fragments no free site, and 3 more layers gave no value. The 10 chances that a precursor reacts at a collision were 4.2 decades off, too high in 8, which misses, and is no better than guessing one value for all (rev-vdW-DF2 was 4.0 decades off, too high in 8, and misses). About half of those references are our estimates from the dose that saturates a face, whereas the calculation is for its best site. The 12 chances that H₂ or CH₄ reacts at a collision with a metal were 1.6 decades off, too high in 12, which passes (rev-vdW-DF2 was 1.0 decades off, too high in 10, and passes). The 43 full layers' densities were 27% off, which misses. On metals the outcome was right for 42 of 43 molecules that react on heating, and 18 of 27 that leave whole, which misses. Another 5 of its slowest cases hadn't ended. No rate was checked for a precursor of Mo, Ru or Hf, on a native oxide, or for any precursor on a layer. These are calculated steps on ideal slabs, and no forecast of whether or where a film grows, even where the methods agree. A rule that we built on such steps called 22 of 50 published cases of selective deposition rightly (44%), where always saying “no selectivity” gets 25."], "members": [{"member": "H₂ [hydrogen]", "note": "C₄H₁₀O₃P* + H₂ → BuPO₃H₂ + H*. Another proposed path, which might be lower, came to nothing in DFT. In r²SCAN+rVV10 its products lie 0.40 eV above that top, which can matter more to its rate. D3's coefficients for W switch near these structures, by a step of about 0.13 eV for each such atom, so HSE06-D3(BJ)'s values are less sure.", "r²SCAN+rVV10": 2.11, "rev-vdW-DF2": 2.08, "optB88-vdW": 2.14, "HSE06-D3(BJ)": 2.1, "ωB97M-V": 2.35}, {"member": "H₂O [water]", "note": "C₄H₁₀O₃P* + H₂O → BuPO₃H₂ + OH*. Its top is the highest structure on the lowest way through all that DFT's search calculated, and may be no true saddle. Its top has no imaginary vibration among the atoms that were moved, so it's very flat, or needs more of the face to move. Where a top has no imaginary vibration, its softest one is taken as the reaction's. D3's coefficients for W switch near these structures, by a step of about 0.13 eV for each such atom, so HSE06-D3(BJ)'s values are less sure.", "r²SCAN+rVV10": 1.21, "rev-vdW-DF2": 1.26, "optB88-vdW": 1.24, "HSE06-D3(BJ)": 1.26, "ωB97M-V": 1.4}], "agreement": {"margin": 0.03, "all methods": {"on_each_member's_sign": {"agree": 2, "disagree": 0}, "on_each_pair's_order": {"agree": 1, "disagree": 0}}, "rev-vdW-DF2 against r²SCAN+rVV10": {"on_each_member's_sign": {"agree": 2, "disagree": 0}, "on_each_pair's_order": {"agree": 1, "disagree": 0}, "mean_difference": 0.01, "mean_absolute_difference_as_percent_of_the_mean_size": 2.4, "mean_absolute_difference_in_changes_between_members_as_percent_of_their_mean_size": 8.9}, "optB88-vdW against r²SCAN+rVV10": {"on_each_member's_sign": {"agree": 2, "disagree": 0}, "on_each_pair's_order": {"agree": 1, "disagree": 0}, "mean_difference": 0.03, "mean_absolute_difference_as_percent_of_the_mean_size": 1.8, "mean_absolute_difference_in_changes_between_members_as_percent_of_their_mean_size": 0.0}, "HSE06-D3(BJ) against r²SCAN+rVV10": {"on_each_member's_sign": {"agree": 2, "disagree": 0}, "on_each_pair's_order": {"agree": 1, "disagree": 0}, "mean_difference": 0.02, "mean_absolute_difference_as_percent_of_the_mean_size": 1.8, "mean_absolute_difference_in_changes_between_members_as_percent_of_their_mean_size": 6.7}, "ωB97M-V against r²SCAN+rVV10": {"on_each_member's_sign": {"agree": 2, "disagree": 0}, "on_each_pair's_order": {"agree": 1, "disagree": 0}, "mean_difference": 0.215, "mean_absolute_difference_as_percent_of_the_mean_size": 13.0, "mean_absolute_difference_in_changes_between_members_as_percent_of_their_mean_size": 5.6}}}, {"quantity": "the fastest reaction's barrier from the bound molecule, in eV", "methods_and_checks": ["Each member is the first loss from one small, full layer, of a molecule from its better-held half (or of the nearest pairs, for a disulfide). A molecule's going back as it came is left out of the losses by heat. Which sorts were searched depends on what lies near those molecules, such as a proton of the face's, so a difference between members may be their packings' doing. A lower path, or another reaction altogether, may exist. Plane-wave PAW DFT on slabs in the DFT code. Learned potentials proposed the structures, r²SCAN+rVV10 converged them, and any other method is a single point on those. Energies have no zero-point terms. The fastest of the searched reactions is taken for each member, by transition-state theory at 250 °C and 10 Pa, so its sort can change along the series. No rate can exceed the gas's collisions with a site. A star marks what is bound to the surface, and an amorphous face is one small patch, whose sites may not be typical. A product can fall back until its by-product leaves, or until a further step uses it up, which is assumed to take a second. An H atom that splits off an arriving molecule on a metal is assumed not to return. This method's transition states missed our check against measurements: r²SCAN+rVV10 put 18 of 19, mostly of small molecules on silicon and metals, lower against the gas than experiments do, and was off by 0.38 eV on average (76% of their mean size, or 3.7 decades in a rate at 250 °C), and rev-vdW-DF2 by 0.30 eV (59%). A second check judged r²SCAN+rVV10's mean errors by pass marks that we fixed beforehand. Its measurements are mostly of small molecules, and its desorptions mostly of weakly bound ones, near 200 K. The 55 free-energy barriers to desorption from metals were 22% off, mostly too high, which passes, but is no better than guessing one value for all (rev-vdW-DF2 was 30% off, mostly too low, and misses). Without Au and Ag r²SCAN+rVV10's error is 32%, which would miss. The 31 on bare oxides and graphite were 18% off, which passes (rev-vdW-DF2 was 29% off, and misses). The 20 prefactors of desorption were 1.5 decades off, mostly too high, which only just passes, but is no better than guessing one value for all. The 16 free-energy barriers to a first reaction on metals were 26% off, mostly too low, which misses (rev-vdW-DF2 was 26% off, mostly too low, and misses). The 14 free-energy barriers to a layer's decomposition on metals were 51% off, mostly too high, which misses, and is no better than guessing one value for all (rev-vdW-DF2 was 50% off, and misses). The worst was four times too high, in a perfect layer that left its fragments no free site, and 3 more layers gave no value. The 10 chances that a precursor reacts at a collision were 4.2 decades off, too high in 8, which misses, and is no better than guessing one value for all (rev-vdW-DF2 was 4.0 decades off, too high in 8, and misses). About half of those references are our estimates from the dose that saturates a face, whereas the calculation is for its best site. The 12 chances that H₂ or CH₄ reacts at a collision with a metal were 1.6 decades off, too high in 12, which passes (rev-vdW-DF2 was 1.0 decades off, too high in 10, and passes). The 43 full layers' densities were 27% off, which misses. On metals the outcome was right for 42 of 43 molecules that react on heating, and 18 of 27 that leave whole, which misses. Another 5 of its slowest cases hadn't ended. No rate was checked for a precursor of Mo, Ru or Hf, on a native oxide, or for any precursor on a layer. These are calculated steps on ideal slabs, and no forecast of whether or where a film grows, even where the methods agree. A rule that we built on such steps called 22 of 50 published cases of selective deposition rightly (44%), where always saying “no selectivity” gets 25."], "members": [{"member": "H₂ [hydrogen]", "note": "C₄H₁₀O₃P* + H₂ → BuPO₃H₂ + H*. Another proposed path, which might be lower, came to nothing in DFT. In r²SCAN+rVV10 its products lie 0.40 eV above that top, which can matter more to its rate. D3's coefficients for W switch near these structures, by a step of about 0.13 eV for each such atom, so HSE06-D3(BJ)'s values are less sure.", "r²SCAN+rVV10": 2.2, "rev-vdW-DF2": 2.17, "optB88-vdW": 2.27, "HSE06-D3(BJ)": 2.19, "ωB97M-V": 2.47}, {"member": "H₂O [water]", "note": "C₄H₁₀O₃P* + H₂O → BuPO₃H₂ + OH*. Its top is the highest structure on the lowest way through all that DFT's search calculated, and may be no true saddle. Its top has no imaginary vibration among the atoms that were moved, so it's very flat, or needs more of the face to move. Where a top has no imaginary vibration, its softest one is taken as the reaction's. D3's coefficients for W switch near these structures, by a step of about 0.13 eV for each such atom, so HSE06-D3(BJ)'s values are less sure.", "r²SCAN+rVV10": 1.86, "rev-vdW-DF2": 1.85, "optB88-vdW": 1.88, "HSE06-D3(BJ)": 1.85, "ωB97M-V": 1.96}], "agreement": {"margin": 0.03, "all methods": {"on_each_member's_sign": {"agree": 2, "disagree": 0}, "on_each_pair's_order": {"agree": 1, "disagree": 0}}, "rev-vdW-DF2 against r²SCAN+rVV10": {"on_each_member's_sign": {"agree": 2, "disagree": 0}, "on_each_pair's_order": {"agree": 1, "disagree": 0}, "mean_difference": -0.02, "mean_absolute_difference_as_percent_of_the_mean_size": 1.0, "mean_absolute_difference_in_changes_between_members_as_percent_of_their_mean_size": 5.9}, "optB88-vdW against r²SCAN+rVV10": {"on_each_member's_sign": {"agree": 2, "disagree": 0}, "on_each_pair's_order": {"agree": 1, "disagree": 0}, "mean_difference": 0.045, "mean_absolute_difference_as_percent_of_the_mean_size": 2.2, "mean_absolute_difference_in_changes_between_members_as_percent_of_their_mean_size": 14.7}, "HSE06-D3(BJ) against r²SCAN+rVV10": {"on_each_member's_sign": {"agree": 2, "disagree": 0}, "on_each_pair's_order": {"agree": 1, "disagree": 0}, "mean_difference": -0.01, "mean_absolute_difference_as_percent_of_the_mean_size": 0.5, "mean_absolute_difference_in_changes_between_members_as_percent_of_their_mean_size": 0.0}, "ωB97M-V against r²SCAN+rVV10": {"on_each_member's_sign": {"agree": 2, "disagree": 0}, "on_each_pair's_order": {"agree": 1, "disagree": 0}, "mean_difference": 0.185, "mean_absolute_difference_as_percent_of_the_mean_size": 9.1, "mean_absolute_difference_in_changes_between_members_as_percent_of_their_mean_size": 50.0}}}, {"quantity": "the fastest reaction's effective free-energy barrier G at 250 °C and 10 Pa, in eV, such that its rate for a site is (kT/h) exp(−G/kT)", "methods_and_checks": ["Each member is the first loss from one small, full layer, of a molecule from its better-held half (or of the nearest pairs, for a disulfide). A molecule's going back as it came is left out of the losses by heat. Which sorts were searched depends on what lies near those molecules, such as a proton of the face's, so a difference between members may be their packings' doing. A lower path, or another reaction altogether, may exist. Plane-wave PAW DFT on slabs in the DFT code. Learned potentials proposed the structures, r²SCAN+rVV10 converged them, and any other method is a single point on those. Energies have no zero-point terms. The fastest of the searched reactions is taken for each member, by transition-state theory at 250 °C and 10 Pa, so its sort can change along the series. No rate can exceed the gas's collisions with a site. A star marks what is bound to the surface, and an amorphous face is one small patch, whose sites may not be typical. A product can fall back until its by-product leaves, or until a further step uses it up, which is assumed to take a second. An H atom that splits off an arriving molecule on a metal is assumed not to return. This method's transition states missed our check against measurements: r²SCAN+rVV10 put 18 of 19, mostly of small molecules on silicon and metals, lower against the gas than experiments do, and was off by 0.38 eV on average (76% of their mean size, or 3.7 decades in a rate at 250 °C), and rev-vdW-DF2 by 0.30 eV (59%). A second check judged r²SCAN+rVV10's mean errors by pass marks that we fixed beforehand. Its measurements are mostly of small molecules, and its desorptions mostly of weakly bound ones, near 200 K. The 55 free-energy barriers to desorption from metals were 22% off, mostly too high, which passes, but is no better than guessing one value for all (rev-vdW-DF2 was 30% off, mostly too low, and misses). Without Au and Ag r²SCAN+rVV10's error is 32%, which would miss. The 31 on bare oxides and graphite were 18% off, which passes (rev-vdW-DF2 was 29% off, and misses). The 20 prefactors of desorption were 1.5 decades off, mostly too high, which only just passes, but is no better than guessing one value for all. The 16 free-energy barriers to a first reaction on metals were 26% off, mostly too low, which misses (rev-vdW-DF2 was 26% off, mostly too low, and misses). The 14 free-energy barriers to a layer's decomposition on metals were 51% off, mostly too high, which misses, and is no better than guessing one value for all (rev-vdW-DF2 was 50% off, and misses). The worst was four times too high, in a perfect layer that left its fragments no free site, and 3 more layers gave no value. The 10 chances that a precursor reacts at a collision were 4.2 decades off, too high in 8, which misses, and is no better than guessing one value for all (rev-vdW-DF2 was 4.0 decades off, too high in 8, and misses). About half of those references are our estimates from the dose that saturates a face, whereas the calculation is for its best site. The 12 chances that H₂ or CH₄ reacts at a collision with a metal were 1.6 decades off, too high in 12, which passes (rev-vdW-DF2 was 1.0 decades off, too high in 10, and passes). The 43 full layers' densities were 27% off, which misses. On metals the outcome was right for 42 of 43 molecules that react on heating, and 18 of 27 that leave whole, which misses. Another 5 of its slowest cases hadn't ended. No rate was checked for a precursor of Mo, Ru or Hf, on a native oxide, or for any precursor on a layer. These are calculated steps on ideal slabs, and no forecast of whether or where a film grows, even where the methods agree. A rule that we built on such steps called 22 of 50 published cases of selective deposition rightly (44%), where always saying “no selectivity” gets 25."], "members": [{"member": "H₂ [hydrogen]", "note": "C₄H₁₀O₃P* + H₂ → BuPO₃H₂ + H*. Another proposed path, which might be lower, came to nothing in DFT. In r²SCAN+rVV10 its products lie 0.40 eV above that top, which can matter more to its rate. In r²SCAN+rVV10 that rate is 10^-18.6 s⁻¹. D3's coefficients for W switch near these structures, by a step of about 0.13 eV for each such atom, so HSE06-D3(BJ)'s values are less sure.", "r²SCAN+rVV10": 3.28, "rev-vdW-DF2": 3.25, "optB88-vdW": 3.31, "HSE06-D3(BJ)": 3.28, "ωB97M-V": 3.53}, {"member": "H₂O [water]", "note": "C₄H₁₀O₃P* + H₂O → BuPO₃H₂ + OH*. Its top is the highest structure on the lowest way through all that DFT's search calculated, and may be no true saddle. Its top has no imaginary vibration among the atoms that were moved, so it's very flat, or needs more of the face to move. Where a top has no imaginary vibration, its softest one is taken as the reaction's. In r²SCAN+rVV10 that rate is 10^-12.0 s⁻¹. D3's coefficients for W switch near these structures, by a step of about 0.13 eV for each such atom, so HSE06-D3(BJ)'s values are less sure.", "r²SCAN+rVV10": 2.6, "rev-vdW-DF2": 2.65, "optB88-vdW": 2.64, "HSE06-D3(BJ)": 2.65, "ωB97M-V": 2.8}], "agreement": {"margin": 0.05, "all methods": {"on_each_member's_sign": {"agree": 2, "disagree": 0}, "on_each_pair's_order": {"agree": 1, "disagree": 0}}, "rev-vdW-DF2 against r²SCAN+rVV10": {"on_each_member's_sign": {"agree": 2, "disagree": 0}, "on_each_pair's_order": {"agree": 1, "disagree": 0}, "mean_difference": 0.01, "mean_absolute_difference_as_percent_of_the_mean_size": 1.4, "mean_absolute_difference_in_changes_between_members_as_percent_of_their_mean_size": 11.8}, "optB88-vdW against r²SCAN+rVV10": {"on_each_member's_sign": {"agree": 2, "disagree": 0}, "on_each_pair's_order": {"agree": 1, "disagree": 0}, "mean_difference": 0.035, "mean_absolute_difference_as_percent_of_the_mean_size": 1.2, "mean_absolute_difference_in_changes_between_members_as_percent_of_their_mean_size": 1.5}, "HSE06-D3(BJ) against r²SCAN+rVV10": {"on_each_member's_sign": {"agree": 2, "disagree": 0}, "on_each_pair's_order": {"agree": 1, "disagree": 0}, "mean_difference": 0.025, "mean_absolute_difference_as_percent_of_the_mean_size": 0.9, "mean_absolute_difference_in_changes_between_members_as_percent_of_their_mean_size": 7.4}, "ωB97M-V against r²SCAN+rVV10": {"on_each_member's_sign": {"agree": 2, "disagree": 0}, "on_each_pair's_order": {"agree": 1, "disagree": 0}, "mean_difference": 0.225, "mean_absolute_difference_as_percent_of_the_mean_size": 7.7, "mean_absolute_difference_in_changes_between_members_as_percent_of_their_mean_size": 7.4}}}]}